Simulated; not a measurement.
{"formula": "NbNi4Al3", "space_group": "R-3m", "property": "Bader charges", "method": {"name": "r²SCAN, with Bader's analysis of the density", "program": "our DFT code", "known_error": "In our tests on over 100 crystals, our DFT code's and VASP's mean charges of an element differed by 0.01 e in the median, and by about 0.3 e at most, in perchlorates, where our DFT code's match a calculation with all the electrons."}, "notes": ["Sites are numbered by element in the order of the structure's list, and are given only where an element's atoms differ by 0.05 e or more.", "A Bader charge is not an oxidation state: in a salt it's usually smaller, and in an alloy it also counts how the atoms share the space.", "Our own script averages the atoms' charges, and gives any maximum of the density on a bond between two like atoms of a non-metal or metalloid to those atoms.", "Electrons between the atoms, as in an electride, count as an atom's unless the density has a maximum there."], "values": {"mean_charges_e": {"Nb": 1.12, "Ni": -1.58, "Al": 1.73}, "charges_of_unlike_sites_e": {"Ni1": -1.67, "Ni2": -1.49, "Al1": 1.8, "Al2": 1.7}, "mean_basin_volumes_Å3": {"Nb": 13.2, "Ni": 16.9, "Al": 6.5}}, "structure": {"cell": {"a": 4.108, "c": 20.565}, "sites": [["Nb", "3a", 0, 0, 0], ["Ni", "6c", 0, 0, 0.1252], ["Ni", "6c", 0, 0, 0.38], ["Al", "3b", 0, 0, 0.5], ["Al", "6c", 0, 0, 0.2483]], "relaxed_in": "r²SCAN", "starting_structure": "a calculated one from the Alexandria database"}, "ground_state": {"method": "r²SCAN", "program": "our DFT code", "energy_above_hull_meV_per_atom": 54, "magnetic_order": "none"}, "run_times": {"this_property": ["Our DFT code, r²SCAN single point with Bader charges (8 atoms, 864 k-points): 71 s on 4 vCPUs (Intel Xeon)."]}}